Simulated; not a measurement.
{"material": "amorphous Si₆₈Ca₁₆P₁₆ oxide", "family": "silicate glasses and oxynitrides", "design": {"base": "Si", "second": "P", "second_percent": 16, "third": "Ca", "third_percent": 16, "fourth": null, "fourth_percent": 0, "nitrogen": 0}, "nominal_atomic_percent": {"Ca": 5.48, "O": 65.75, "P": 5.48, "Si": 23.29}, "method": "One cell of this glass, which learned potentials quenched from the melt and DFT then relaxed. One cell's values scatter about the glass's. Springs kept the hot anions from pairing. So fast a quench leaves more disorder than a real glass has, and the composition may really crystallise or unmix. VASP then calculated the cells in r²SCAN+rVV10 at one k-point, without spin. A cell counts as relaxed if no force is over 0.15 eV/Å. A learned potential proposes how the ions follow a strain or a field, and directions in which it slides are pinned. That can leave one cell's modulus a fifth too high. The moduli are Voigt's averages, an upper bound. Neighbours are counted within 1.32 times the cation's usual distance to its three nearest anions, and their means are over the cations. The mean bond length averages each kind of bond's median. The formation energy is from the elements' crystals and molecules, whose runs had their own cutoff and k-meshes, with no correction. The electrons' responses are plain r²SCAN's. The spectrum is of independent electrons on a finer mesh, with the empty bands raised by HSE06's shift. Tauc's line is fitted where α is 30,000 to 200,000 per cm, and no gap is given where it ends well below the cells' lowest transitions. The index is at 633 nm, from ε∞ in a finite field, with that spectrum's dispersion.", "check_against_measurements": {"summary": "Against measurements on dense films and bulk glasses of oxides and oxynitrides, this method's mean error, and its root-mean-square error in a change, were: density 1% low and 5% (45 cases); Young's modulus 18% low and 21% (29 cases); index 1% high and 3% (34 cases); dielectric constant κ 3% low and 37% (76 cases); Tauc gap 13% low and 23% (31 cases, and 1 with no value). Over amorphous materials of all sorts, they were 1% high and 2% for 50 bond lengths, and 1% high and 13% for 53 coordination numbers. No formation energy or thermal conductivity was compared.", "properties": {"density": {"bar": "met", "least_change_taken_as_resolved": "12%"}, "Young's modulus": {"bar": "missed, with an error in a change of 21% (23% among films), against a bar of 11% and 64% for predicting no change", "least_change_taken_as_resolved": "26%"}, "refractive index": {"bar": "missed, with an error in a change of 4.1% among films, against a bar of 3.5% and 19% for predicting no change", "least_change_taken_as_resolved": "7%"}, "dielectric constant κ": {"bar": "missed, with an error in a change of 37% (45% among films), against a bar of 15% and 90% for predicting no change", "least_change_taken_as_resolved": "57%"}, "Tauc gap": {"bar": "missed, with an error in a change of 23%, against a bar of 9% and 39% for predicting no change", "least_change_taken_as_resolved": "26%"}, "mean bond length": {"bar": "missed, with an error in a change of 2.7% among films, against a bar of 2% and 22% for predicting no change", "least_change_taken_as_resolved": "4%"}, "mean coordination number": {"bar": "missed, with an error in a change of 13% (15% among films), against a bar of 10% and 69% for predicting no change", "least_change_taken_as_resolved": "17%"}}}, "atoms_in_the_cell": {"Ca": 6, "O": 67, "P": 6, "Si": 23}, "density_g_per_cm3": 2.253, "youngs_modulus_gpa": 38.073, "mean_coordination": 4.2, "mean_bond_length_angstrom": 1.756, "formation_energy_ev_per_atom": -2.921, "static_dielectric_constant": 4.93, "refractive_index": 1.481, "tauc_gap_ev": 7.064, "bulk_modulus_gpa": 21.045, "shear_modulus_gpa": 15.884, "electronic_dielectric_constant": 2.167, "hse06_gap_between_levels_at_gamma_ev": 5.602, "failures": [], "structure_from_the_learned_potential": {"cubic_cell_side_angstrom": 11.627, "positions_angstrom": {"Ca": [[8.743, 0.952, 11.132], [4.32, 1.879, 8.396], [2.602, 10.133, 9.91], [3.295, 7.312, 1.029], [9.561, 1.691, 4.854], [2.458, 2.364, 5.493]], "O": [[6.278, 0.537, 7.127], [5.604, 9.927, 11.06], [2.121, 7.92, 2.86], [11.427, 2.681, 5.996], [3.383, 10.207, 6.183], [11.548, 1.929, 8.556], [4.075, 4.871, 11.395], [2.691, 0.564, 4.38], [10.743, 6.433, 6.615], [9.259, 3.267, 3.274], [5.158, 4.986, 3.566], [6.197, 3.388, 0.309], [5.552, 6.354, 9.833], [2.019, 1.708, 9.944], [10.137, 8.382, 11.055], [6.269, 7.69, 0.368], [4.204, 3.365, 2.009], [10.427, 10.132, 1.512], [8.737, 3.411, 0.791], [2.189, 1.514, 7.557], [4.746, 2.344, 6.166], [8.099, 9.694, 0.335], [7.871, 7.648, 9.907], [2.881, 8.399, 8.076], [8.867, 0.466, 1.659], [9.659, 8.87, 8.476], [0.367, 7.584, 4.584], [0.851, 6.972, 8.574], [0.082, 4.503, 8.059], [6.938, 10.541, 9.049], [10.081, 6.379, 9.198], [1.578, 2.05, 0.884], [9.786, 5.353, 1.963], [3.156, 5.846, 9.023], [9.477, 3.29, 7.718], [1.005, 11.289, 8.855], [10.024, 8.818, 5.844], [7.44, 1.93, 5.204], [4.076, 9.979, 3.678], [6.871, 2.975, 7.567], [7.614, 5.524, 11.331], [11.325, 0.753, 2.2], [6.458, 0.665, 10.753], [9.198, 7.852, 1.87], [8.586, 10.733, 6.963], [2.918, 3.982, 4.114], [2.703, 7.79, 5.399], [2.674, 11.356, 0.035], [5.017, 8.168, 6.692], [6.459, 6.621, 5.179], [4.858, 3.803, 9.161], [8.047, 3.232, 9.993], [6.103, 9.747, 2.049], [10.837, 1.402, 11.295], [7.421, 6.155, 2.812], [1.564, 9.78, 4.424], [6.417, 9.198, 4.685], [9.577, 6.739, 4.245], [7.657, 8.273, 6.859], [3.115, 5.579, 2.198], [11.096, 3.322, 1.527], [9.874, 11.209, 3.813], [2.467, 7.901, 10.579], [3.973, 2.103, 11.425], [5.16, 7.582, 3.073], [8.4, 1.087, 8.647], [4.54, 11.324, 9.335]], "P": [[1.255, 1.128, 8.694], [5.84, 11.127, 10.064], [9.706, 3.789, 1.975], [1.717, 8.256, 4.235], [3.737, 4.495, 3.001], [10.043, 11.47, 2.356]], "Si": [[9.467, 7.802, 9.675], [6.402, 8.078, 5.882], [11.26, 6.038, 8.11], [8.996, 9.175, 7.032], [2.344, 7.227, 9.136], [4.581, 3.441, 0.425], [3.487, 8.658, 6.602], [4.415, 5.146, 9.775], [11.087, 3.097, 7.476], [6.298, 2.035, 6.273], [6.558, 9.283, 0.592], [9.514, 9.006, 0.794], [8.984, 6.535, 2.763], [6.799, 6.778, 10.727], [7.537, 11.549, 7.881], [2.959, 10.711, 4.654], [8.169, 2.723, 8.441], [7.581, 3.926, 11.376], [10.571, 7.387, 5.34], [2.561, 1.277, 11.475], [11.614, 1.819, 0.955], [5.423, 9.182, 3.4], [6.041, 6.31, 3.649]]}}, "structure_relaxed_by_dft": {"cubic_cell_side_angstrom": 11.648, "positions_angstrom": {"Ca": [[8.695, 0.88, 11.162], [4.331, 1.875, 8.456], [2.558, 10.144, 9.918], [3.165, 7.342, 1.031], [9.568, 1.667, 4.836], [2.569, 2.395, 5.495]], "O": [[6.272, 0.558, 7.176], [5.611, 9.94, 11.095], [2.126, 7.97, 2.902], [11.31, 2.659, 6.021], [3.443, 10.241, 6.207], [11.616, 1.946, 8.568], [4.047, 4.875, 11.422], [2.766, 0.588, 4.402], [10.744, 6.45, 6.607], [9.359, 3.311, 3.319], [5.197, 4.992, 3.47], [6.162, 3.392, 0.368], [5.552, 6.366, 9.883], [2.07, 1.66, 9.905], [10.165, 8.383, 11.057], [6.338, 7.698, 0.375], [4.123, 3.371, 2.012], [10.458, 10.158, 1.474], [8.69, 3.415, 0.888], [2.213, 1.519, 7.527], [4.77, 2.401, 6.234], [8.123, 9.728, 0.294], [7.901, 7.616, 9.911], [2.912, 8.424, 8.095], [8.884, 0.455, 1.67], [9.672, 8.883, 8.488], [0.391, 7.652, 4.638], [0.876, 6.984, 8.522], [0.102, 4.512, 8.027], [6.919, 10.536, 9.065], [10.134, 6.385, 9.2], [1.526, 2.072, 0.787], [9.808, 5.375, 1.952], [3.169, 5.863, 9.044], [9.503, 3.324, 7.903], [1.011, 11.309, 8.798], [10.041, 8.851, 5.854], [7.463, 1.95, 5.263], [4.123, 10.0, 3.7], [6.9, 2.977, 7.643], [7.616, 5.495, 11.349], [11.342, 0.766, 2.134], [6.415, 0.66, 10.729], [9.205, 7.882, 1.842], [8.556, 10.729, 6.978], [2.97, 4.054, 4.156], [2.731, 7.831, 5.422], [2.644, 11.366, 0.032], [5.052, 8.179, 6.71], [6.454, 6.606, 5.177], [4.877, 3.804, 9.219], [8.022, 3.144, 10.107], [6.157, 9.761, 2.055], [10.779, 1.417, 11.262], [7.452, 6.183, 2.809], [1.608, 9.833, 4.47], [6.465, 9.187, 4.693], [9.626, 6.788, 4.22], [7.69, 8.239, 6.863], [3.111, 5.613, 2.208], [11.085, 3.339, 1.472], [9.955, 11.222, 3.789], [2.428, 7.919, 10.58], [3.954, 2.099, 11.445], [5.18, 7.604, 3.075], [8.41, 1.058, 8.681], [4.513, 11.292, 9.348]], "P": [[1.28, 1.123, 8.654], [5.817, 11.116, 10.071], [9.725, 3.815, 1.993], [1.736, 8.309, 4.278], [3.742, 4.53, 2.998], [10.082, 11.488, 2.333]], "Si": [[9.493, 7.797, 9.676], [6.43, 8.061, 5.888], [11.292, 6.048, 8.088], [9.004, 9.178, 7.042], [2.348, 7.242, 9.129], [4.544, 3.442, 0.435], [3.529, 8.688, 6.624], [4.419, 5.16, 9.81], [11.077, 3.103, 7.514], [6.322, 2.064, 6.332], [6.589, 9.293, 0.587], [9.537, 9.029, 0.765], [9.014, 6.569, 2.749], [6.826, 6.771, 10.753], [7.529, 11.556, 7.907], [3.019, 10.748, 4.679], [8.181, 2.702, 8.537], [7.559, 3.9, 11.459], [10.596, 7.424, 5.343], [2.548, 1.266, 11.467], [11.584, 1.84, 0.887], [5.466, 9.201, 3.407], [6.063, 6.323, 3.632]]}}, "run_times": ["melt and quench on the learned potential PET-MAD-S 1.6 (with VASP's single points, to correct its pressure), 5 runs (98 to 102 atoms): 5,113 to 14,412 s each on 4 vCPUs (AMD EPYC).", "r²SCAN+rVV10 relaxation in VASP, 6 runs (98 to 102 atoms): 267 to 1,969 s each on 16 vCPUs (AMD EPYC, Intel Xeon).", "r²SCAN response to a field in VASP, 4 runs (98 to 102 atoms): 835 to 1,797 s each on 16 vCPUs (AMD EPYC, Intel Xeon).", "r²SCAN response to a field in VASP (again, by damped steps, as the Born charges had missed their sum rule), 3 runs (98 to 100 atoms): 1,190 to 2,607 s each on 16 vCPUs (AMD EPYC, Intel Xeon).", "r²SCAN+rVV10 force constants in VASP, 4 runs (98 to 102 atoms): 696 to 1,358 s each on 16 vCPUs (AMD EPYC, Intel Xeon).", "r²SCAN+rVV10 elastic constants in VASP, 6 runs (98 to 102 atoms): 919 to 2,211 s each on 16 vCPUs (AMD EPYC, Intel Xeon).", "HSE06 levels in VASP, 4 runs (98 to 102 atoms): 136 to 267 s each on 16 vCPUs (AMD EPYC, Intel Xeon).", "r²SCAN optical spectrum in VASP, 4 runs (98 to 102 atoms): 435 to 802 s each on 16 vCPUs (AMD EPYC, Intel Xeon).", "melt and quench on the learned potential PET-MAD-S 1.6 (100 atoms): 5,937 s on 4 vCPUs (AMD EPYC)."]}